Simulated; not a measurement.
{"formula": "DyIr2Si2", "space_group": "P4/nmm", "property": "optical response and colour of a metal", "method": {"name": "r²SCAN", "program": "our DFT code", "known_error": "In our tests on 21 metals, its reflectance near 633 nm missed the measured one by 4 percentage points in the median, but by 19 to 28 in copper, TiN and AuAl₂, and in an earlier test by 38 in VN."}, "notes": ["The spectrum is that of independent particles, without local fields or spin–orbit coupling. The free electrons' damping isn't calculated, but taken as 0.1 eV. The transitions between bands are smeared by 0.1 eV, and their lifetimes, which would smooth peaks and dips, are left out.", "A reflectance is a flat surface's at normal incidence, and the colour is that of its mirror reflection in daylight. They and ε are means over polarisations. The film is free-standing and has that mean ε, and the sunlight is AM1.5G. The sphere is far smaller than the wavelength, and a value for a range is a mean over photon energy.", "The 4f electrons of Dy are held in the core, so every transition from or to them is missing.", "The lowest plasmon is taken as the first energy at which ε₁ rises through zero with an ε₂ under 2, or under 5 if that zero is sharp. The strongest peak of energy loss can lie far higher. Over 8 eV ε₁ often grazes zero, so the plasmon can be many eV wide, and another zero could have counted. Its energy hasn't been tested against measurement.", "The remaining notes are on the crystal's structure and ground state.", "A real form can lie above another if it is made at high pressure or temperature. DFT can also misrank two forms, as r²SCAN puts rutile above anatase, and hcp Co above bcc.", "Dy is calculated as trivalent, with its 4f electrons held in the core, so their moment and levels are left out. Its PAW file is pslibrary's, regenerated with an added f projector that was set by agreement with VASP.", "The ground state's values with spin–orbit coupling are our DFT code's without it, plus the changes that VASP finds in r²SCAN, since our DFT code can't add it with our PAW files that hold 4f electrons in the core."], "caution": "The crystal's structure or ground state is in some doubt; see the notes after the results.", "structure": {"origin_choice": 2, "cell": {"a": 4.105, "c": 9.796}, "sites": [["Dy", "2c", 0.25, 0.25, 0.2541], ["Ir", "2a", 0.75, 0.25, 0], ["Ir", "2c", 0.25, 0.25, 0.629], ["Si", "2b", 0.75, 0.25, 0.5], ["Si", "2c", 0.25, 0.25, 0.8694]], "relaxed_in": "r²SCAN", "starting_structure": "a calculated one from the Materials Project"}, "values": {"unscreened_plasma_energy_of_free_electrons_eV": 4.17, "least_unscreened_plasma_energy_over_polarisations_eV": 2.36, "polarisation_of_plasmon_and_onset": "across c", "lowest_plasmon_eV": 20.41, "interband_onset_eV": null, "reflectance_percent": {"450 nm": 45, "550 nm": 48, "633 nm": 53, "650 nm": 53}, "permittivity_at_633_nm": {"ε1": -1.0, "ε2": 17}, "interband_ε2": {"0.5 eV": 41, "0.75 eV": 32, "1 eV": 38, "1.25 eV": 28, "1.5 eV": 17, "2 eV": 16, "3 eV": 10, "5 eV": 8.8}, "plasmonic_quality_−ε1/ε2_at_633_nm": 0.06, "colour_CIELAB": {"L*": 76, "a*": 1, "b*": 5, "C*": 5}, "sunlight_absorbed_by_an_opaque_piece_percent": 45, "daylight_through_a_10_nm_film_percent": 30, "width_of_hyperbolic_range_eV": 0.0, "absorption_of_a_small_sphere_in_water_um2_per_um3": {"400 to 700 nm": 18, "700 to 1350 nm": 6.6}, "mean_interband_ε2_from_800_to_2500_nm": 31}, "ground_state": {"method": "r²SCAN", "program": "our DFT code", "energy_above_hull_meV_per_atom": 29, "magnetic_order_without_4f_moments": "none"}, "notes_on_the_results": {"notes": ["The free electrons' plasma energy is 4.17 eV (4.8 across c and 2.4 along c). The plasmon is given for light polarised across c, where the crystal conducts best. That polarisation's ε₁ first rises through zero at 1.51 eV, but with an ε₂ of 13 that is too damped to count as a plasmon. The lowest zero that is sharp, or has little loss, is the plasmon at 20.41 eV.", "For light polarised across c, the ε₂ of the transitions between bands is already over 1 at 0.3 eV, the lowest energy that is looked at, so no onset is given. A clear window, in which it stays under 1 just above the plasmon, is looked for only where the plasmon lies under 5 eV.", "At 633 nm, by axis, ε is 4.1 + 16i across c and −11 + 19i along c. Depending on the polarisation, it reflects 47% across c and 67% along c, a contrast of 20 points.", "The absorption of a small sphere of it in water has no strong, clear peak between 0.5 and 5 eV, but rises to 42 μm² per μm³ by 5 eV. The sphere's plasmon needs ε₁ near −3.5 and a small ε₂.", "From 1.51 eV to 2.61 eV, ε₁ is negative for one polarisation and positive for another, and that is the widest of several such stretches. But to count as hyperbolic it has to be larger in size than ε₂ in both, and no such range is 0.05 eV wide. Within that stretch it comes nearest at 1.84 eV, where ε is 4.7 + 15i across c and −10 + 28i along c.", "The remaining notes are on the crystal's structure and ground state.", "The crystal lies 29 meV per atom above another structure of this formula, one from the Materials Project in space group I4/mmm."]}, "run_times": {"this_property": ["Our DFT code, r²SCAN single point with independent-particle optics (10 atoms, 384 k-points, 80 empty bands, k·p interpolation between the k-points): 33 min on 4 vCPUs (Intel Xeon Platinum 8259CL)."]}}